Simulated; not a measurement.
{"material": "P6₃/mmc Ru₂B₃(10-12) on P4₂/mnm TaO₂(110)", "family": "joints between two conductors", "design": {"substrate": "TaO2", "film": "Ru2B3", "fit": 1}, "method": "One abrupt interface between two stoichiometric slabs in vacuum, at 0 K, with the film strained to the substrate. Indices are on the axes of each space group's standard setting. Each crystal was relaxed beforehand in r²SCAN+rVV10 in VASP. The learned potential PET-MAD ranked its faces and endings, and with D3 chose the arrangement, and but for magnetic metals and some other magnets set the film's thinning and inner displacements and each slab's far face, which DFT holds as they are. r²SCAN+rVV10 in our DFT code (PAW, 480 eV, dipole correction) relaxed up to 6 Å on each side of the interface, and the same atoms of each slab alone, for up to three pairs of endings. The values are those of the pair with the highest work of separation less the cost of its two cuts, which is the potential's less what the bare slabs gain in DFT. That pair's bare substrate is then looked up in a table, made once beforehand, of the slabs that this library's calculations relaxed for the same cut of that face. The lowest in the same cell and on the same k-mesh is taken, unless one on another mesh, or in a smaller cell that tiles this one, is clearly lower. Any with more paired anions is passed over. The table's slab is run as it stands, in this cell and on this k-mesh, and here it's 0.09 J/m² lower than the search's own. So the work of separation, the substrate's bare levels and the contact potential are that slab's. The bare film is the search's own, and may not be its lowest.", "check_against_measurements": {"summary": "The works were compared with published values for 30 pairs. The 6 pairs of solid elements, whose values rest on estimated surface energies, were 0.27 J/m² off (root mean square), but the 24 of a metal on a carbide, nitride or boride, mostly measured as liquid drops and then raised by 28% (the median by which the solid metals' calculated surface energies exceed their liquids' measured surface tensions), were 1.3 J/m² too high on average, and their differences hardly beat predicting none (1.15 against 1.26 J/m²). The work functions of 41 faces, nearly all of elements, were 0.31 eV off, and 0.11 eV too low on average. Works between other compounds, and the distance, are unchecked. About a fifth of the library was added after this comparison: most of its magnets, ordered alloys and semimetals, every crystal of over 24 atoms, and those with Pr, Nd or a noble gas.", "properties": {"work of separation": {"bar": "missed, with an error in a change of 1.18 J/m², against a bar of 0.45 and 1.44 for predicting no change", "least_change_taken_as_resolved": "1.45 J/m²"}, "contact potential": {"bar": "missed, with an error in a change of 0.41 eV, against a bar of 0.30 and 0.82 for predicting no change", "least_change_taken_as_resolved": "0.45 eV"}}}, "warnings": ["Nothing tests how far the two crystals would react in time, or whether this interface could be grown. Other faces, endings or oxygen contents can give very different values."], "caution": "Some of these results are doubtful; see the notes after them.", "substrate": {"formula": "TaO2", "space_group": "P4_2/mnm", "lattice_lengths_A": [4.948, 4.948, 2.853], "face": "(110)", "cells_in_the_ending": 1, "outer_planes_before_relaxing": "O, Ta₂O₂ at 1.5 Å", "on_the_relaxed_bare_face": "each element's outermost atom lies at a depth of 0.0 Å for O and 1.3 Å for Ta", "bare_work_function_eV": 4.11}, "film": {"formula": "Ru2B3", "space_group": "P6_3/mmc", "lattice_lengths_A": [2.907, 2.907, 12.76], "face": "(10-12)", "cells_in_the_ending": 1, "outer_planes_before_relaxing": "RuB₂, RuB₂ at 0.9 Å, RuB at 1.4 Å, RuB at 2.0 Å (the cut goes through a plane of RuB₃, and leaves it partly filled, with RuB₂)", "on_the_relaxed_bare_face": "each element's outermost atom lies at a depth of 0.0 Å for B and 0.3 Å for Ru", "note": "The lattice lengths are the unstrained crystal's, and the bare levels the strained film's.", "bare_work_function_eV": 5.08}, "fit": "1 cell of Ru₂B₃(10-12) on 2 of TaO₂(110), with [1-210] along [001], in 39.9 Å² and 98 atoms; the film is strained by +2.0% and −1.8% in the plane and −0.1% along its normal", "values": {"work_of_separation_J_per_m2": 2.55, "shortest_distance_across_A": 2.01, "contact_potential_eV": 0.97}, "standard_errors": {}, "definitions": {"work_of_separation_J_per_m2": "The energy to part the interface into two relaxed slabs, with the film still strained.", "shortest_distance_across_A": "The shortest distance between an atom of the substrate and one of the film.", "contact_potential_eV": "The film's work function less the substrate's, on the bare faces that join."}, "search": ["the learned potential PET-MAD, with D3's dispersion, relaxed 30 placings of 3 pairs of endings, and has a work of separation of 2.76 J/m² for this one, against its own bare slabs", "TaO₂ ends, before relaxing and in one cell of its face, in O, Ta₂O₂ at 1.5 Å", "Ru₂B₃ ends, before relaxing and in one cell of its face, in RuB₂, RuB₂ at 0.9 Å, RuB at 1.4 Å, RuB at 2.0 Å (the cut goes through a plane of RuB₃, and leaves it partly filled, with RuB₂)"], "other_endings": ["with Ru₂B₃ ending in RuB, RuB₂ at 0.7 Å, RuB₂ at 1.4 Å, RuB at 2.0 Å (the cut goes through a plane of Ru₂B, and leaves it partly filled, with RuB), the search's own cells rank 0.11 J/m² behind in the same DFT, and that pair was taken no further", "with Ru₂B₃ ending in RuB, RuB at 0.6 Å, RuB₂ at 1.2 Å, RuB₂ at 1.9 Å (the cut goes through a plane of RuB₂, and leaves it partly filled, with RuB), the search's own cells rank 0.32 J/m² behind in the same DFT, and that pair was taken no further"], "bonding": "shortest distance across 2.01 Å (Ru–O, the film's atom first); contacts within 1.17 times their covalent radii and 0.7 Å of both atoms' shortest: Ru–O 7.5 per nm² at 2.01–2.41 Å, B–Ta 10.0 per nm² at 2.22–2.42 Å, Ru–Ta 5.0 per nm² at 2.73 Å", "structure": {"cell_A": [[2.853, 0.0, 0.0], [0.0, 13.995, 0.0], [0.0, 0.0, 38.4]], "symbols": "O Ta Ta O O O O Ta Ta O O O O Ta Ta O O O O Ta Ta O O O O Ta Ta O O O O Ta Ta O O O O Ta Ta O O O O Ta Ta O O O B Ru Ru B B Ru B B Ru B B Ru Ru B B Ru B B Ru B B Ru Ru B B Ru B B Ru B B Ru Ru B B Ru B B Ru B B Ru Ru B B Ru B B Ru B", "substrate_atoms": 48, "positions_from_the_learned_potential_A": [[0.01, 0.0, 6.64], [0.01, 3.49, 8.22], [1.43, 13.98, 7.9], [1.43, 2.08, 7.78], [1.43, 4.9, 7.76], [0.0, 13.99, 9.39], [2.85, 3.5, 10.06], [2.85, 13.99, 11.53], [1.43, 3.5, 11.61], [1.43, 5.49, 11.47], [1.42, 1.5, 11.46], [0.0, 3.5, 13.05], [0.0, 0.0, 13.55], [0.0, 3.51, 15.11], [1.43, 0.01, 15.09], [1.43, 2.02, 15.03], [1.42, 5.0, 15.0], [0.0, 0.05, 16.55], [2.85, 3.5, 17.13], [0.0, 13.89, 18.67], [1.43, 3.55, 18.64], [1.43, 5.59, 18.57], [1.43, 1.49, 18.75], [2.85, 3.66, 19.99], [0.01, 7.0, 6.64], [0.01, 10.49, 8.22], [1.43, 6.99, 7.9], [1.43, 9.08, 7.78], [1.43, 11.9, 7.76], [0.0, 6.99, 9.39], [2.85, 10.5, 10.06], [2.85, 7.0, 11.53], [1.43, 10.5, 11.61], [1.43, 12.49, 11.47], [1.42, 8.5, 11.46], [0.0, 10.5, 13.05], [0.0, 7.0, 13.55], [0.0, 10.51, 15.0], [1.43, 7.01, 15.04], [1.43, 9.0, 14.92], [1.42, 12.0, 15.05], [0.0, 7.01, 16.33], [0.0, 10.31, 16.95], [0.0, 7.0, 19.19], [1.43, 10.38, 18.37], [1.43, 12.39, 18.29], [1.43, 8.35, 18.49], [0.0, 10.37, 19.68], [1.43, 13.37, 31.76], [0.0, 11.94, 31.61], [2.85, 7.81, 31.41], [1.42, 6.18, 31.27], [1.43, 2.3, 30.96], [2.85, 0.74, 30.76], [2.85, 9.95, 30.81], [1.42, 8.95, 30.3], [1.43, 4.39, 30.23], [0.0, 2.8, 30.09], [2.85, 12.67, 29.75], [1.43, 10.97, 29.42], [1.43, 7.0, 29.17], [0.0, 5.32, 28.93], [2.85, 1.35, 28.73], [1.42, 13.69, 28.43], [1.43, 9.06, 28.43], [2.85, 8.02, 27.91], [2.85, 3.37, 27.88], [1.43, 1.75, 27.64], [1.42, 11.73, 27.4], [2.85, 10.07, 27.11], [2.85, 6.05, 26.87], [1.43, 4.4, 26.61], [1.42, 0.39, 26.37], [2.85, 12.74, 26.1], [2.85, 8.11, 26.08], [1.43, 7.05, 25.55], [1.43, 2.45, 25.57], [2.85, 0.81, 25.33], [2.85, 10.75, 25.06], [1.42, 9.11, 24.77], [1.43, 5.1, 24.5], [2.85, 3.47, 24.22], [2.85, 13.44, 24.06], [1.43, 11.81, 23.81], [1.42, 7.16, 23.71], [2.85, 6.06, 23.12], [2.85, 1.48, 23.31], [1.43, 13.86, 22.99], [1.43, 9.82, 22.68], [2.85, 8.14, 22.41], [2.85, 4.08, 22.18], [1.43, 2.54, 22.09], [1.43, 12.53, 21.73], [2.85, 10.96, 21.58], [0.0, 6.19, 21.35], [1.43, 6.99, 20.93], [1.43, 0.55, 20.99], [2.85, 13.02, 20.77]], "relaxed_positions_A": [[0.01, 0.0, 6.64], [0.01, 3.49, 8.22], [1.43, 13.98, 7.9], [1.43, 2.08, 7.78], [1.43, 4.9, 7.76], [0.0, 13.99, 9.39], [2.85, 3.5, 10.06], [2.85, 13.99, 11.53], [1.43, 3.5, 11.61], [1.43, 5.49, 11.47], [1.42, 1.5, 11.46], [0.0, 3.5, 13.05], [0.0, 0.0, 13.55], [0.0, 3.5, 15.09], [1.43, 0.01, 15.07], [1.43, 2.02, 15.03], [1.43, 4.98, 15.04], [-0.0, 0.04, 16.5], [2.85, 3.47, 17.09], [-0.0, 13.95, 18.68], [1.43, 3.61, 18.59], [1.43, 5.59, 18.47], [1.43, 1.52, 18.69], [2.85, 3.66, 19.94], [0.01, 7.0, 6.64], [0.01, 10.49, 8.22], [1.43, 6.99, 7.9], [1.43, 9.08, 7.78], [1.43, 11.9, 7.76], [0.0, 6.99, 9.39], [2.85, 10.5, 10.06], [2.85, 7.0, 11.53], [1.43, 10.5, 11.61], [1.43, 12.49, 11.47], [1.42, 8.5, 11.46], [0.0, 10.5, 13.05], [0.0, 7.0, 13.55], [0.0, 10.49, 15.01], [1.43, 7.0, 15.11], [1.43, 9.01, 14.97], [1.43, 11.98, 15.03], [0.0, 7.0, 16.51], [0.0, 10.39, 16.95], [0.0, 7.05, 19.0], [1.43, 10.47, 18.38], [1.43, 12.44, 18.27], [1.43, 8.45, 18.39], [0.0, 10.35, 19.69], [1.43, 13.39, 31.71], [0.0, 11.96, 31.56], [2.85, 7.83, 31.36], [1.42, 6.2, 31.22], [1.43, 2.32, 30.91], [2.86, 0.76, 30.71], [2.85, 9.97, 30.76], [1.43, 8.97, 30.25], [1.43, 4.41, 30.18], [0.0, 2.82, 30.04], [2.85, 12.69, 29.7], [1.43, 10.99, 29.37], [1.43, 7.02, 29.12], [0.0, 5.34, 28.88], [2.85, 1.37, 28.68], [1.42, 13.71, 28.38], [1.43, 9.08, 28.38], [2.85, 8.04, 27.86], [2.85, 3.39, 27.83], [1.43, 1.77, 27.59], [1.43, 11.75, 27.35], [2.85, 10.09, 27.06], [2.85, 6.07, 26.82], [1.43, 4.42, 26.56], [1.43, 0.41, 26.32], [2.85, 12.76, 26.05], [2.85, 8.13, 26.03], [1.43, 7.08, 25.49], [1.43, 2.47, 25.53], [2.85, 0.82, 25.27], [2.85, 10.77, 25.01], [1.43, 9.13, 24.72], [1.43, 5.14, 24.46], [2.85, 3.49, 24.18], [2.85, 13.48, 24.0], [1.43, 11.84, 23.76], [1.43, 7.16, 23.65], [2.85, 6.09, 23.05], [2.85, 1.53, 23.26], [1.43, 13.89, 22.94], [1.43, 9.81, 22.63], [2.85, 8.17, 22.36], [2.85, 4.13, 22.16], [1.43, 2.58, 22.06], [1.43, 12.6, 21.68], [2.85, 11.01, 21.59], [0.0, 6.24, 21.27], [1.43, 7.0, 20.8], [1.43, 0.6, 20.92], [2.85, 13.03, 20.7]], "largest_force_eV_per_A": 0.04}, "notes_on_the_results": {"warnings": ["The joined cell has rearranged, moving an atom of B in Ru₂B₃ by 1.8 Å, and another search could end elsewhere.", "Alone, the slab of TaO₂ has rearranged, moving an atom of O by 1.4 Å. Its bare levels are that slab's, and the work is measured against it.", "The method joins the film to the table's slab again only where under 0.5 J/m² of work is left, so this joined cell is the search's own, and may not be the lowest. A lower one would have a higher work, and could have another line-up and dipole.", "The comparison with measurements had each search's own bare slabs and joined cell, so it doesn't test a work that is found this way."]}, "run_times": ["structure search with the learned potential PET-MAD and D3 (98 atoms): 335 s on 16 vCPUs (AMD EPYC).", "r²SCAN+rVV10 relaxation of a slab in our DFT code, 7 runs (48 to 98 atoms): 63 to 452 s each on 16 vCPUs (AMD EPYC, Intel Xeon).", "r²SCAN+rVV10 single point of a slab in our DFT code, 7 runs (48 to 98 atoms): 27 to 129 s each on 16 vCPUs (AMD EPYC).", "r²SCAN+rVV10 single point of the table's slab in our DFT code (48 atoms): 67 s on 16 vCPUs (Intel Xeon)."]}